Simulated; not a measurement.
{"formula": "C19H13BrO3S", "space_group": "P-1", "property": "effective masses", "method": {"name": "r²SCAN+rVV10 without spin–orbit coupling or phonons, as the bare bands' conductivity masses, averaged over each edge's carriers at 300 K", "program": "The DFT code and BoltzTraP2 26.3.1"}, "notes": ["A carrier's mass is the harmonic mean over directions.", "The distance to the next band is the least at one k-point, among the states within 0.1 eV of the edge.", "A density-of-states mass gives the effective density of states at 300 K, and can lie under the conductivity mass where a band isn't parabolic.", "Values are capped at 50 mₑ. A heavier mass is only rough, and the interpolation's noise can make it far too light.", "Coordinates of k are in the reciprocal axes of the conventional cell.", "The remaining notes are on the crystal's structure and ground state.", "In a crystal of molecules, the gap in r²SCAN+rVV10 was typically 35 to 45% narrower than by G₀W₀ in our tests."], "caution": "Some of these results are doubtful; see the notes after them.", "structure": {"cell": {"a": 7.837, "b": 7.852, "c": 12.946, "alpha": 107.21, "beta": 93.37, "gamma": 92.21}, "sites": [["C", "2i", 0.0043, 0.2269, 0.0968], ["C", "2i", 0.0361, 0.5503, 0.1474], ["C", "2i", 0.1038, 0.3859, 0.1386], ["C", "2i", 0.1342, 0.4453, 0.8879], ["C", "2i", 0.1366, 0.7962, 0.6019], ["C", "2i", 0.1515, 0.7976, 0.4949], ["C", "2i", 0.1659, 0.7671, 0.9373], ["C", "2i", 0.182, 0.6546, 0.6364], ["C", "2i", 0.2116, 0.6514, 0.4215], ["C", "2i", 0.2345, 0.6034, 0.9308], ["C", "2i", 0.2444, 0.5034, 0.5623], ["C", "2i", 0.258, 0.5001, 0.4516], ["C", "2i", 0.2943, 0.3592, 0.5999], ["C", "2i", 0.3205, 0.343, 0.3807], ["C", "2i", 0.3538, 0.2744, 0.267], ["C", "2i", 0.3572, 0.2105, 0.5317], ["C", "2i", 0.3667, 0.2081, 0.4242], ["C", "2i", 0.4174, 0.1081, 0.2518], ["C", "2i", 0.4837, 0.97, 0.1617], ["H", "2i", 0.0599, 0.1005, 0.0912], ["H", "2i", 0.1181, 0.6714, 0.1777], ["H", "2i", 0.1173, 0.9125, 0.4701], ["H", "2i", 0.1887, 0.319, 0.8842], ["H", "2i", 0.1715, 0.6556, 0.7196], ["H", "2i", 0.2277, 0.6557, 0.34], ["H", "2i", 0.2451, 0.8901, 0.9685], ["H", "2i", 0.2843, 0.3701, 0.6846], ["H", "2i", 0.3665, 0.5997, 0.9591], ["H", "2i", 0.3988, 0.1006, 0.5595], ["H", "2i", 0.3774, 0.0317, 0.8239], ["H", "2i", 0.4574, 0.9956, 0.085], ["H", "2i", 0.43, 0.8381, 0.159], ["O", "2i", 0.3826, 0.2518, 0.0654], ["O", "2i", 0.4027, 0.554, 0.1998], ["O", "2i", 0.4251, 0.068, 0.3469], ["S", "2i", 0.3267, 0.3737, 0.1635], ["Br", "2i", 0.0531, 1.0011, 0.702]], "relaxed_in": "r²SCAN+rVV10", "starting_structure": "a measured one from the Crystallography Open Database"}, "values": {"electron_mass_mₑ": 3.0, "electron_masses_by_direction_mₑ": {"at 4° from b": 1.4, "at 6° from the normal to the bc plane": 3.4, "normal to the ab plane": "over 50"}, "electron_density_of_states_mass_mₑ": 3.4, "effective_density_of_conduction_states_at_300_K_per_cm3": 1.6e+20, "conduction_bottom_at": "Γ", "distance_to_the_next_conduction_band_eV": 0.08, "hole_mass_mₑ": 16, "hole_masses_by_direction_mₑ": {"at 6° from a": 8.0, "at 9° from b": 17, "at 4° from the normal to the ab plane": "over 50"}, "hole_density_of_states_mass_mₑ": 9.0, "effective_density_of_valence_states_at_300_K_per_cm3": 6.8e+20, "valence_top_at": "zone-boundary point k = (0.5, 0, 0)", "distance_to_the_next_valence_band_eV": 0.0}, "ground_state": {"method": "r²SCAN+rVV10", "program": "dft", "energy_above_hull_meV_per_atom": 237, "magnetic_order": "none"}, "notes_on_the_results": {"notes": ["Electrons, whose edge lies at Γ: 1.43 mₑ at 4° from b, 3.39 at 6° from the normal to the bc plane and 130 normal to the ab plane, with a harmonic mean of 2.99. Their density-of-states mass, with all bands and valleys, is 3.42 mₑ. At the edge's own wavevector, the next band lies 0.23 eV higher. Among the states within 0.1 eV of the edge, that vertical distance falls to about 0.08 eV.", "Holes, whose edge lies at the zone-boundary point k = (0.5, 0, 0): 8.01 mₑ at 6° from a, 17.1 at 9° from b and 100 at 4° from the normal to the ab plane, with a harmonic mean of 15.5. Their density-of-states mass, with all bands and valleys, is 9.05 mₑ. At the edge's own wavevector, the next band lies 0.24 eV lower. Among the states within 0.1 eV of the edge, that vertical distance falls to zero."], "on_the_method": {"known_error": "We have no test on crystals of molecules or on bands as narrow as its holes', whose masses depend strongly on the functional, and whose real carriers often hop as small polarons."}}, "run_times": {"this_property": ["r²SCAN+rVV10 single point with band energies, 5 runs (74 atoms, 12 k-points): from 16 s (bands at 43 k-points) to 2.4 min (bands at 320 k-points) on 16 vCPUs, summing to 5.8 min.", "BoltzTraP2, band interpolation and Boltzmann transport (74 atoms, 6 bands, 395 irreducible k-points): 4 s on 4 vCPUs (Intel Xeon).", "Together these used 92 vCPU-minutes."]}}